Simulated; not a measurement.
{"material": "MoTe₂ on GaS", "family": "stacked monolayers of unlike semiconductors", "design": {"first": "GaS", "second": "MoTe2"}, "what": "The band offsets of one monolayer on another. The barrier for an electron is the second sheet's conduction edge less the first's, and for a hole the first's valence edge less the second's. Where a sheet's two faces are of different elements, the one named last faces the other sheet. A polar sheet's free structure may be given either way up. No sheet's stability was tested. Structures are Cartesian, in Å.", "method": "Each free sheet is relaxed in r²SCAN+rVV10 within its structure type, after a rough relaxation in PBEsol. Its band edges against the vacuum are HSE06's, with r²SCAN's shift by spin–orbit coupling. A slightly strained common cell, relaxed in r²SCAN+rVV10, adds the dipole that joining makes. It stands for a twisted or incommensurate stack, on which the spacing and binding depend. The sheets' mixing of states and screening of each other are left out, as are excitons, and an alloy is one ordered cell. All is in VASP, without spin polarisation.", "check_against_measurements": {"summary": "No barrier for electrons was scored against a measurement in this family. Five between dichalcogenides of Mo, W or Pt were missed by 0.07 eV on average (Baranowski 2017, Li 2021, Catanzaro 2023, Zhao 2024, Zhang 2025). The one that was found for another sheet, from MoS₂ into BN, is converted from two measurements for holes that disagree (Xing 2020, Huberich 2026), and the calculation is 1.3 eV under their mean. The barrier for holes failed its check, mostly through doubtful measurements that it missed by up to 2.8 eV, as from WSe₂ into SnS₂ (Zribi 2019). It was 0.4 to 0.5 eV too small into BN from three dichalcogenides (Ulstrup 2019, Sushko 2020, Magorrian 2022), and 0.4 too large from MoSe₂ into PbI₂ (Xiao 2020). From WS₂ into GaS it is 0.97 eV, against 0.58 for stoichiometric GaS and 0.92 for a sulphur-poor film (Lu 2021). The least change below is a guess from those misses. No binding energy was checked.", "properties": {"barrier for electrons": {"bar": "unchecked", "least_change_taken_as_resolved": "0.6 eV"}}, "failed": {"barrier for holes": "an error in a change of 1.12 eV, against a bar of 0.35 and 1.07 for predicting no change, mostly through three doubtful measurements among nine"}}, "caution": "Some of these results are doubtful; see the notes after them.", "first": {"name": "GaS", "formula": "GaS", "structure_type": "like GaSe, with pairs of bonded cations", "edges_against_the_facing_vacuum_eV": {"r2SCAN": {"valence": -6.477, "conduction": -3.628}, "HSE06": {"valence": -6.811, "conduction": -3.51}, "HSE06_with_spin_orbit_shift": {"valence": -6.807, "conduction": -3.509}}, "edges_in_this_cell's_zone": ["0.34 Å⁻¹ from Γ", "M"], "gap_eV": 3.297, "least_direct_gap_eV": 3.82, "vacuum_rise_from_far_to_facing_side_eV": 0.0, "before_relaxing": {"symbols": ["S", "Ga", "Ga", "S"], "cell": [[3.4958, 0.0, 0.0], [-1.7479, 3.027452, 0.0], [0.0, 0.0, 18.517846]], "positions": [[0.0, 2.018301, 7.0], [0.0, 0.0, 8.038923], [0.0, 0.0, 10.478923], [0.0, 2.018301, 11.517846]]}, "relaxed": {"symbols": ["S", "Ga", "Ga", "S"], "cell": [[3.574396, 0.0, 0.0], [-1.787198, 3.095518, 0.0], [0.0, 0.0, 18.595889]], "positions": [[-0.0, 2.063679, 7.0], [-0.0, 0.0, 8.078039], [-0.0, 0.0, 10.51785], [-0.0, 2.063679, 11.595889]]}}, "second": {"name": "MoTe2", "formula": "MoTe2", "structure_type": "trigonal prisms, like MoS₂", "edges_against_the_facing_vacuum_eV": {"r2SCAN": {"valence": -5.036, "conduction": -3.867}, "HSE06": {"valence": -5.216, "conduction": -3.713}, "HSE06_with_spin_orbit_shift": {"valence": -5.084, "conduction": -3.716}}, "edges_in_this_cell's_zone": ["K", "K"], "gap_eV": 1.367, "least_direct_gap_eV": 1.367, "vacuum_rise_from_far_to_facing_side_eV": 0.0, "before_relaxing": {"symbols": ["Te", "Mo", "Te"], "cell": [[3.5894, 0.0, 0.0], [-1.7947, 3.108512, 0.0], [0.0, 0.0, 17.58497]], "positions": [[0.0, 2.072341, 7.0], [0.0, 0.0, 8.792485], [0.0, 2.072341, 10.58497]]}, "relaxed": {"symbols": ["Te", "Mo", "Te"], "cell": [[3.542262, 0.0, 0.0], [-1.771131, 3.067689, 0.0], [0.0, 0.0, 17.591053]], "positions": [[-0.0, 2.045126, 7.0], [-0.0, 0.0, 8.795526], [-0.0, 2.045126, 10.591053]]}}, "alignment": "type I, with both carriers lowest in MoTe₂", "barriers_from_first_into_second_eV": {"electron": -0.179, "hole": -1.751}, "stack": {"principal_strains": [[-0.0045, -0.0045], [0.0045, 0.0045]], "spacing_A": 3.732, "rigid_binding_meV_per_A2": 14.39, "rise_of_second_sheet_by_the_dipole_eV": 0.028, "before_relaxing": {"symbols": ["S", "Ga", "Ga", "S", "S", "Ga", "Ga", "S", "S", "Ga", "Ga", "S", "S", "Ga", "Ga", "S", "S", "Ga", "Ga", "S", "S", "Ga", "Ga", "S", "S", "Ga", "Ga", "S", "Te", "Mo", "Te", "Te", "Mo", "Te", "Te", "Mo", "Te", "Te", "Mo", "Te", "Te", "Mo", "Te", "Te", "Mo", "Te", "Te", "Mo", "Te"], "cell": [[9.41455, 0.0, 0.0], [-4.707275, 8.153239, 0.0], [0.0, 0.0, 25.678942]], "positions": [[4.034807, 0.776499, 7.0], [6.052211, 1.164748, 8.078039], [6.052211, 1.164748, 10.51785], [4.034807, 0.776499, 11.595889], [3.362339, 4.270744, 7.0], [5.379743, 4.658994, 8.078039], [5.379743, 4.658994, 10.51785], [3.362339, 4.270744, 11.595889], [0.672468, 1.941247, 7.0], [2.689871, 2.329497, 8.078039], [2.689871, 2.329497, 10.51785], [0.672468, 1.941247, 11.595889], [2.689871, 7.76499, 7.0], [0.0, 0.0, 8.078039], [0.0, 0.0, 10.51785], [2.689871, 7.76499, 11.595889], [-0.0, 5.435493, 7.0], [2.017404, 5.823742, 8.078039], [2.017404, 5.823742, 10.51785], [-0.0, 5.435493, 11.595889], [6.724678, 3.105996, 7.0], [-0.672468, 3.494245, 8.078039], [-0.672468, 3.494245, 10.51785], [6.724678, 3.105996, 11.595889], [-3.36234, 6.600241, 7.0], [-1.344936, 6.988491, 8.078039], [-1.344936, 6.988491, 10.51785], [-3.36234, 6.600241, 11.595889], [2.327404, 5.217243, 18.678942], [1.654936, 7.158491, 16.883416], [2.327404, 5.217243, 15.087889], [5.017275, 2.887746, 18.678942], [4.344807, 4.828994, 16.883416], [5.017275, 2.887746, 15.087889], [7.707146, 0.558249, 18.678942], [7.034679, 2.499497, 16.883416], [7.707146, 0.558249, 15.087889], [-1.034936, 4.052495, 18.678942], [-1.707404, 5.993742, 16.883416], [-1.034936, 4.052495, 15.087889], [1.654936, 1.722998, 18.678942], [0.982468, 3.664245, 16.883416], [1.654936, 1.722998, 15.087889], [-0.362468, 7.54674, 18.678942], [3.672339, 1.334748, 16.883416], [-0.362468, 7.54674, 15.087889], [5.689743, 6.381992, 18.678942], [0.31, 0.17, 16.883416], [5.689743, 6.381992, 15.087889]]}, "relaxed": {"symbols": ["S", "Ga", "Ga", "S", "S", "Ga", "Ga", "S", "S", "Ga", "Ga", "S", "S", "Ga", "Ga", "S", "S", "Ga", "Ga", "S", "S", "Ga", "Ga", "S", "S", "Ga", "Ga", "S", "Te", "Mo", "Te", "Te", "Mo", "Te", "Te", "Mo", "Te", "Te", "Mo", "Te", "Te", "Mo", "Te", "Te", "Mo", "Te", "Te", "Mo", "Te"], "cell": [[9.41455, 0.0, 0.0], [-4.707275, 8.153239, 0.0], [0.0, 0.0, 25.918959]], "positions": [[4.033976, 0.776659, 7.002744], [6.052011, 1.164335, 8.08512], [6.051767, 1.164732, 10.521957], [4.032999, 0.77867, 11.60827], [3.362886, 4.271505, 7.002523], [5.380327, 4.658757, 8.085014], [5.380408, 4.657599, 10.520716], [3.363906, 4.270506, 11.60742], [0.67182, 1.942401, 7.001586], [2.689379, 2.330166, 8.085133], [2.689852, 2.330064, 10.521034], [0.668446, 1.942427, 11.603654], [2.688954, 7.763832, 7.001686], [-0.000317, 6e-05, 8.082656], [-0.000962, 0.000514, 10.517144], [2.688555, 7.760206, 11.603871], [-4e-06, 5.43571, 7.0], [2.017127, 5.822306, 8.085349], [2.017266, 5.821625, 10.520805], [0.000876, 5.436159, 11.608564], [6.725232, 3.10512, 7.002629], [-0.673235, 3.495141, 8.085388], [-0.674395, 3.495247, 10.521089], [6.726876, 3.105357, 11.609629], [-3.360957, 6.600173, 7.001977], [-1.343458, 6.988967, 8.085207], [-1.342089, 6.989943, 10.520608], [-3.359446, 6.601813, 11.597702], [2.326841, 5.217262, 18.918337], [1.654959, 7.159269, 17.128236], [2.325344, 5.219856, 15.33575], [5.017396, 2.887747, 18.918648], [4.342618, 4.827345, 17.129151], [5.016066, 2.886859, 15.333942], [7.706991, 0.558491, 18.918959], [7.033944, 2.500988, 17.128654], [7.708023, 0.563299, 15.338973], [-1.034703, 4.052744, 18.918113], [-1.706628, 5.992681, 17.128522], [-1.035716, 4.051162, 15.334782], [1.65498, 1.723335, 18.918548], [0.982382, 3.664578, 17.127258], [1.660273, 1.721702, 15.339158], [-0.362333, 7.546076, 18.918461], [3.674084, 1.333688, 17.128947], [-0.361885, 7.544741, 15.335884], [5.689828, 6.381741, 18.918808], [0.310241, 0.171066, 17.129936], [5.686817, 6.379872, 15.34474]]}}, "notes_on_the_results": {"warnings": ["One barrier is too near zero for this method to settle the type of alignment."]}, "run_times": ["r²SCAN+rVV10 relaxation of a free sheet in VASP, on 9×9 k-points, 2 runs (3 to 4 atoms): 271 to 364 s each on 16 vCPUs (AMD EPYC, Intel Xeon).", "r²SCAN and HSE06 bands of a free sheet in VASP, on 18×18 k-points, 2 runs (3 to 4 atoms): 262 to 616 s each on 16 vCPUs (AMD EPYC, Intel Xeon).", "r²SCAN bands of a free sheet with spin–orbit coupling in VASP, on 36×36 k-points, 2 runs (3 to 4 atoms): 440 to 1,015 s each on 16 vCPUs (AMD EPYC, Intel Xeon).", "r²SCAN+rVV10 search for the stack's spacing in VASP, on 3×3 k-points (49 atoms): 2,202 s on 16 vCPUs (AMD EPYC).", "r²SCAN+rVV10 relaxation of the stack in VASP, on 3×3 k-points (49 atoms): 1,982 s on 16 vCPUs (AMD EPYC).", "r²SCAN+rVV10 energy and dipole of the stack in VASP, on 3×3 k-points (49 atoms): 871 s on 16 vCPUs (AMD EPYC).", "r²SCAN+rVV10 energy and dipole of the stack's lower sheet in VASP, on 3×3 k-points (28 atoms): 1,159 s on 16 vCPUs (AMD EPYC).", "r²SCAN+rVV10 energy and dipole of the stack's upper sheet in VASP, on 3×3 k-points (21 atoms): 617 s on 16 vCPUs (AMD EPYC)."]}